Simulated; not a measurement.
{"stack_from_the_bottom_up": "Ru(0001) | TiAl(101)", "subject": "The electrical resistance and the adhesion of a clean, sharp join of two conductors, as at the floor of a via in a chip's wiring.", "series": ["Sharp joins with Ru(0001) (what changes is the other conductor, and with it the match of the lattices)", "Sharp joins with TiAl(101) (what changes is the other conductor, and with it the match of the lattices)"], "method": {"structure": "Plane-wave PAW r²SCAN in our DFT code, at 0 K, with a smooth cutoff centred on 450 eV and no spin–orbit coupling. The slab has 40 atoms and 27 Å², with vacuum beyond it and a dipole correction. Its crystals share one plane lattice, at which each bulk was relaxed along the normal. Each lead's outer planes keep that bulk's spacing, and the upper ones move as one block. The rest was relaxed with 28 k-points in the plane and 0.2 eV of Gaussian smearing, with spin. The candidate forms were ranked without spin, and only the lowest few were tried with it.", "search": "The learned potentials PET-MAD-XS and PET-MAD proposed forms, in 360 relaxations and short anneals. Those varied each crystal's translation and twin, and the number of each lead's atoms at its face (by whole formula units), which come from or go to its bulk. 2 of 2 independent searches ended within 0.01 J/m² of PET-MAD's lowest. r²SCAN relaxed 5 forms, and the lowest that kept both leads' crystals whole is given. The faces, their terminations and orientation, and the repeat were chosen, and not searched. The interfaces were kept sharp, so mixing and reaction weren't tried.", "resistance": "Landauer transmission at zero bias between two semi-infinite perfect crystals, from plane-wave PAW DFT in our DFT code, in r²SCAN, PBEsol and LAK (the meta-GGA of Lebeda, Aschebrock and Kümmel), all on one structure. The junction's potential comes from a slab of 76 atoms, with about 15 Å or more of each crystal, k-points that span 38 Å or more, a Gaussian smearing of 0.1 eV and no search for lower electronic states. Each crystal's potential comes from a bulk run of its own. The plane waves fade out smoothly around 450 eV in r²SCAN, 360 eV in PBEsol and 570 eV in LAK. The conductance per area, G, is averaged over the electrons' energies at 300 K, with the atoms at rest, and is summed over 202 inequivalent k-points in r²SCAN, on a fixed mesh of 20×20. With G₁ and G₂ the perfect crystals' ballistic conductances, the specific resistance is 1/G − (1/G₁ + 1/G₂)/2, a formula that takes the arriving electrons' directions to be randomised. 1 fΩ m² is 10⁻¹⁵ Ω m².", "adhesion": "The work of adhesion parts two materials. A bare lead is left with a perfect, pure face, for which any atoms come from or go to its bulk. Each half keeps the stack's plane lattice, and was shaken and relaxed by r²SCAN, with no search for reconstructions. The energies are single points with 66 k-points and 0.15 eV of smearing, extrapolated to none, each with a search for lower electronic states, which tries other magnetic orders in r²SCAN only. PBEsol and RPBE use r²SCAN's structures, scaled evenly to their own mean volume of the two leads."}, "checks_and_errors": {"resistance": "This method missed its lab check. On sharp joins of 27 pairs of elemental metals, the main method differed from the resistances measured in cold, mostly sputtered multilayers by a factor of 1.8 on average, with 16 too high, and several off by over threefold. A magnet counted by a quarter of the sum of its two spins' resistances. Without the 4 pairs that mix most in those samples the mean factor was 1.6. Where two pairs' measurements differ by over 75%, it ordered them rightly 83% of the time. Through a layer of h-BN it was many orders of magnitude under the one measurement, whose transferred sheet may not have been in clean contact. We found no usable measurement for a conducting liner, a residue or a compound's join. As a second code, SIESTA with TBtrans repeated 88 of our smaller junctions in PBEsol, on the same structures and by the same formula. Of those, 53 had a liner or residue, and 81 were drawn at random. It gave no result on 2 more. It hadn't finished 2 more. Our DFT code's whole resistance differed from SIESTA's by a median 1.9%, and by at most 17%.", "adhesion": "Works of adhesion missed our lab check, on 12 similar pairs, nearly all with Cu. Clean cells at 0 K differed from the measurements, most of which were made hot, by 99% of their size on average (10 too high).", "our_tests_of_these_stacks": "In 12 stacks, longer leads with refined k-points moved the resistance by under 4%, but by 9% through graphene. In eight, denser k-points moved the work by under 1%. Relaxing 4 Å more of each lead moved the work by up to 3%, and the resistance by up to 4% in six joins and by 5, 9 and 21% through three crystalline films. In 12 joins drawn at random, a search of twice the effort from another seed found a form over 0.01 J/m² lower once, by 0.02 J/m². Another orientation can change both values far more. ", "limits": "A real join is often rough, mixed or contaminated. A small repeat has no widely spaced misfit dislocations, and fixes the crystals' orientation and strain."}, "layers_in_r²SCAN": {"lower Ru": {"crystal": "hcp", "surface_cells": 4, "principal_strains_in_the_plane_percent": [2.7, 2.0], "strain_along_the_normal_percent": -1.3}, "upper TiAl": {"crystal": "L10", "surface_cells": 2, "principal_strains_in_the_plane_percent": [-1.9, -2.6], "strain_along_the_normal_percent": 0.8, "least_angle_between_its_closest_rows_and_those_of_the_crystal_below_deg": 0}, "atoms_added_to_the_lower_and_the_upper_lead's_perfect_face": [0, 0]}, "resistance": {"by_method": {"r²SCAN": {"specific_resistance_fOhm_m2": 1.04, "conductance_per_fOhm_m2": 0.5204, "perfect_crystal's_ballistic_conductance_per_fOhm_m2": {"lower Ru": 1.67, "upper TiAl": 0.852}, "percent_of_channels_reflected": {"lower Ru": 68.8, "upper TiAl": 38.9}, "percent_that_must_reflect_for_want_of_a_channel_at_the_same_wavevector_of_this_cell": {"lower Ru": 49.0, "upper TiAl": 1.0}, "change_in_the_resistance_on_every_other_k_point_percent": 0.0}, "PBEsol": {"specific_resistance_fOhm_m2": 1.01, "conductance_per_fOhm_m2": 0.5329, "perfect_crystal's_ballistic_conductance_per_fOhm_m2": {"lower Ru": 1.66, "upper TiAl": 0.879}, "percent_of_channels_reflected": {"lower Ru": 67.9, "upper TiAl": 39.4}, "percent_that_must_reflect_for_want_of_a_channel_at_the_same_wavevector_of_this_cell": {"lower Ru": 48.0, "upper TiAl": 1.0}, "change_in_the_resistance_on_every_other_k_point_percent": 0.4}, "LAK": {"specific_resistance_fOhm_m2": 1.07, "conductance_per_fOhm_m2": 0.511, "perfect_crystal's_ballistic_conductance_per_fOhm_m2": {"lower Ru": 1.67, "upper TiAl": 0.845}, "percent_of_channels_reflected": {"lower Ru": 69.4, "upper TiAl": 39.5}, "percent_that_must_reflect_for_want_of_a_channel_at_the_same_wavevector_of_this_cell": {"lower Ru": 50.0, "upper TiAl": 1.0}, "change_in_the_resistance_on_every_other_k_point_percent": 0.3}}, "range_across_methods_as_percent_of_their_mean": 5.7, "what_it_adds_to_a_via_of_10_by_10_nm_in_r²SCAN_ohm": 10.4, "specific_resistance_if_the_join_scattered_every_electron_at_random_from_r²SCAN's_leads_fOhm_m2": 0.887, "spin": "These resistances are without spin. "}, "adhesion": {"lower Ru | upper TiAl": {"work_of_adhesion_J_m2": {"r²SCAN": 5.01, "PBEsol": 5.34, "RPBE": 4.37}, "work_functions_of_the_parted_faces_in_r²SCAN_eV": {"lower half": 4.85, "upper half": 4.37}}}, "with_copper_for_comparison": {"Cu(111) | Ru(0001)": {"specific_resistance_fOhm_m2": {"r²SCAN": 1.05, "PBEsol": 1.06, "LAK": 1.04}, "work_of_adhesion_J_m2": {"r²SCAN": 3.33, "PBEsol": 3.56, "RPBE": 2.57}}, "Cu(111) | TiAl(101)": {"specific_resistance_fOhm_m2": {"r²SCAN": 1.11, "PBEsol": 1.1, "LAK": 1.11}, "work_of_adhesion_J_m2": {"r²SCAN": 2.8, "PBEsol": 3.14, "RPBE": 2.27}, "notes": ["These resistances are without spin. "]}}, "bonds_and_charges_in_r²SCAN": {"lower Ru | upper TiAl": {"spacing_of_the_two_first_layers_A": 2.1, "their_ranges_of_heights_A": [0.03, 0.02], "pairs_of_the_two_materials": {"Ru-Al": {"shortest_A": 2.61, "within_3.19_A": {"per_nm2": 22.6, "mean_A": 2.63}}, "Ru-Ti": {"shortest_A": 2.62, "within_3.48_A": {"per_nm2": 22.6, "mean_A": 2.66}}}, "atoms_at_the_interface": {"lower Ru": {"Ru": {"atoms": 4, "mean_hirshfeld_moment_muB": 0.0}}, "upper TiAl": {"Ti": {"atoms": 2, "mean_hirshfeld_moment_muB": 0.31}, "Al": {"atoms": 2, "mean_hirshfeld_moment_muB": 0.02}}}}, "the leads' deeper relaxed planes": {"lower Ru": {"Ru": {"atoms": 8, "mean_hirshfeld_moment_muB": 0.0}}, "upper TiAl": {"Ti": {"atoms": 4, "mean_hirshfeld_moment_muB": 0.19}, "Al": {"atoms": 4, "mean_hirshfeld_moment_muB": 0.02}}}}, "notes": ["r²SCAN found moments of up to 1.3 μB in the stack and 1.3 μB in the upper half, counting the slab's far faces.", "RPBE found moments of up to 0.5 μB in the stack and 1.0 μB in the upper half, counting the slab's far faces.", "PBEsol found moments of up to 0.5 μB in the upper half, counting the slab's far faces."], "structure": {"about": "The relaxed slab. Its first 8 atoms and its next 8 are perfect crystal, which the lower and the upper lead continue.", "cell_A": [[5.5467, 0.0, 0.0], [-2.8036, 4.7858, 0.0], [0.0, 0.0, 33.0]], "atoms_A": [["Ru", 0.001, -0.001, 8.604], ["Ru", -1.401, 2.392, 8.604], ["Ru", 2.774, -0.001, 8.604], ["Ru", 1.373, 2.392, 8.604], ["Ru", -1.413, 3.989, 6.5], ["Ru", -0.011, 1.596, 6.5], ["Ru", 1.36, 3.989, 6.5], ["Ru", 2.762, 1.596, 6.5], ["Ti", -1.344, 2.388, 24.025], ["Ti", 0.028, 4.78, 24.025], ["Al", -2.746, 4.78, 24.025], ["Al", 1.429, 2.388, 24.025], ["Ti", 2.828, 3.176, 26.356], ["Ti", 1.456, 0.783, 26.356], ["Al", 4.229, 0.783, 26.356], ["Al", 0.054, 3.176, 26.356], ["Ru", -1.426, 3.99, 14.883], ["Ru", -0.002, 1.587, 14.916], ["Ru", 1.369, 3.98, 14.916], ["Ru", 2.749, 1.597, 14.883], ["Ru", 5.535, 0.004, 12.797], ["Ru", -1.398, 2.386, 12.81], ["Ru", -0.026, 4.779, 12.81], ["Ru", 1.359, 2.397, 12.797], ["Ru", -1.416, 3.988, 10.706], ["Ru", -0.015, 1.596, 10.699], ["Ru", 1.356, 3.989, 10.699], ["Ru", 2.759, 1.595, 10.706], ["Ti", 2.825, 0.002, 17.013], ["Ti", -1.35, 2.395, 17.013], ["Al", 1.426, 2.384, 16.996], ["Al", -2.749, 4.777, 16.996], ["Ti", 1.415, 0.81, 19.365], ["Ti", 2.786, 3.203, 19.365], ["Al", 0.014, 3.201, 19.358], ["Al", 4.189, 0.808, 19.358], ["Ti", 0.038, 1.596, 21.695], ["Ti", 1.409, 3.989, 21.695], ["Al", -1.362, 3.989, 21.695], ["Al", 2.813, 1.596, 21.695]]}, "run_times": ["r²SCAN relaxation of a bulk crystal, in our DFT code (2 atoms): 7 s on 8 vCPUs (AMD EPYC).", "r²SCAN relaxation of a bulk crystal, in our DFT code (2 atoms): 12 s on 16 vCPUs (AMD EPYC).", "r²SCAN relaxation of the bulk crystals on their common plane lattice, in our DFT code (2 atoms): 93 s on 16 vCPUs (AMD EPYC).", "search for the stack's forms with the learned potentials PET-MAD-XS and PET-MAD, 2 runs (40 atoms): 157 to 186 s each on 16 vCPUs (AMD EPYC).", "r²SCAN relaxation of the stack, in our DFT code, 6 runs (40 atoms): 75 to 298 s each on 16 vCPUs (AMD EPYC, Intel Xeon).", "r²SCAN single point, in our DFT code, 5 runs (20 to 40 atoms): 260 to 1,347 s each on 16 vCPUs (AMD EPYC, Intel Xeon).", "r²SCAN relaxation of one of the parted halves, in our DFT code, 3 runs (20 atoms): 30 to 88 s each on 16 vCPUs (AMD EPYC, Intel Xeon).", "PBEsol relaxation of a bulk crystal, in our DFT code (2 atoms): 10 s on 8 vCPUs (AMD EPYC).", "PBEsol relaxation of a bulk crystal, in our DFT code (2 atoms): 17 s on 16 vCPUs (AMD EPYC).", "PBEsol single point, in our DFT code, 3 runs (20 to 40 atoms): 70 to 492 s each on 16 vCPUs (AMD EPYC, Intel Xeon).", "RPBE relaxation of a bulk crystal, in our DFT code (2 atoms): 7 s on 8 vCPUs (AMD EPYC).", "RPBE relaxation of a bulk crystal, in our DFT code (2 atoms): 25 s on 16 vCPUs (Intel Xeon).", "RPBE single point, in our DFT code, 3 runs (20 to 40 atoms): 69 to 934 s each on 16 vCPUs (AMD EPYC, Intel Xeon).", "r²SCAN transmission in our DFT code, 2 runs (76 atoms): 35 to 84 s each on one H100.", "PBEsol transmission in our DFT code (76 atoms): 35 s on one H100.", "LAK transmission in our DFT code (76 atoms): 38 s on one H100."]}